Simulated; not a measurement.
{"material": "amorphous SiO₂/largely crystalline HfO₂ with an oxide layer of 75% Mg and 25% Ta", "family": "dipole layers between amorphous silica and largely crystalline hafnia", "design": {"dopant": "Mg", "codopant": "Ta", "share": 25}, "added_cations_1e14_per_cm2": {"Mg": 5.44, "Ta": 1.81}, "method": "Learned potentials made this structure. NEP89 quenched the two films, and PET-MAD relaxed them, and then, with every mass set to 25 u, melted the middle of the stack at 5000 K, held it at 3200 K for 4.5 ps, cooled it to 1400 K in 9 ps and then to 100 K, and relaxed it. r²SCAN at 500 eV (PAW, Γ point, dipole correction) then relaxed it for up to 12 steps, towards 0.12 eV/Å. Atoms tagged 0 stayed where the potentials put them, and those tagged 2 moved as one body. The undoped stacks' and crystalline oxides' values were calculated beforehand in the DFT code, with the same PAW files. A threshold shift is the vacuum step of a blank, which is the same stack with a layer of HfO₂, less this stack's.", "check_against_measurements": "This method missed its check: for six elements, differences between mean shifts were 0.32 V off, where 0.25 was allowed and predicting no change gives 0.44. That supports a large change's direction, and not its size. The other quantities are unchecked.", "limits": "There is no silicon channel, gate metal or fixed charge, and the layer was put at the interface by hand. The potentials have no explicit long-range electrostatics. PET-MAD's energies favour large dipoles more than r²SCAN's do, so it probably exaggerates differences between layers. The slab's free faces can set its gap. The melt's height is fixed by an assumed volume for each oxide, which the added thickness mostly repeats.", "note": "This is one small glass. Its step scatters from glass to glass by 0.6 to 1.2 V, depending on the layer, so only the mean of many is a prediction. A state's shares are as the DFT code divides it among the atoms, and another division would give other shares.", "zero_of_the_shifts": "The blank only adds HfO₂ to HfO₂, which should shift nothing, yet its vacuum step lies 0.26 ± 0.05 V from that of the stack with no layer, for an unknown cause. So the zero of these shifts is unsure by about that much, and those from the blank were mostly more negative than the measured ones.", "threshold_shift_of_all_cells_V": {"mean": -0.267, "standard_error": 0.081, "cells": 128, "mean_from_the_stack_with_no_layer": -0.003}, "r2SCAN": {"vacuum_step_hafnia_less_silica_eV": -0.803, "slab_gap_eV": 4.07, "highest_filled_state_shares": {"O": 0.94, "Si": 0.02, "Hf": 0.02, "Mg": 0.02, "Ta": 0.0}, "lowest_empty_state_shares": {"O": 0.35, "Si": 0.02, "Hf": 0.09, "Mg": 0.0, "Ta": 0.55}, "threshold_shift_V": -0.58, "largest_force_left_eV_per_angstrom": 0.793, "dopants": {"Mg": {"effective_coordination_number": 4.31, "oxygen_bond_angstrom": 2.004, "share_of_its_oxygens_on_Si": 0.47, "share_of_its_oxygens_on_Hf": 0.53}, "Ta": {"effective_coordination_number": 4.8, "oxygen_bond_angstrom": 1.918, "share_of_its_oxygens_on_Si": 0.33, "share_of_its_oxygens_on_Hf": 0.56}}, "Si_O_Si_bridges": 41, "oxygens_on_one_Si": 15, "O_O_bonds": 0}, "structure_from_the_learned_potentials": {"cell_angstrom": [10.5, 10.5, 28.0], "elements": "O O O O O O O O Si O Si O O O Si O Si O O Si O Si O O Si Si Si O O O Si O O O Si O Si O O O Si O O O O O O O O Si Si Si Si O Si O O O O Si O O Si O Si O Si O O O Si Si Hf O O Hf Hf O O O O Hf O O O O O Hf O Hf O O O O Hf O O Hf O Hf O Hf O O O O O O Hf O O O O Hf Hf Hf O Hf O O Hf O O O Hf O Hf O O O Hf Hf O O Hf O Hf O O O Hf O Hf O Mg O O O Ta Mg O Mg Mg Ta Mg O O O Mg O O O O", "tags": "0010101011011011001010000001111001010101011010001010001011110011101010112121222212122121111211212112121222112222121121221121221221221121111212111111111111111111111", "positions_angstrom": [[5.346, 7.885, 5.354], [6.791, 5.822, 5.755], [8.643, 9.976, 9.988], [0.037, 2.566, 6.57], [8.534, 0.568, 12.28], [3.437, 4.273, 7.989], [9.894, 5.439, 12.914], [1.665, 0.792, 5.602], [3.708, 9.099, 11.121], [7.063, 1.73, 9.975], [1.586, 2.216, 6.364], [6.859, 4.399, 9.459], [0.966, 1.093, 11.505], [2.336, 8.826, 7.101], [8.275, 0.905, 9.26], [1.695, 3.019, 9.85], [7.77, 0.373, 6.203], [4.191, 5.452, 5.731], [6.166, 6.478, 12.004], [1.474, 7.513, 7.577], [5.812, 3.512, 11.616], [8.383, 5.905, 6.024], [7.542, 0.557, 7.798], [5.347, 9.317, 7.551], [9.937, 8.491, 5.814], [5.214, 8.133, 8.665], [2.143, 9.734, 5.739], [1.237, 5.719, 11.183], [4.577, 7.459, 14.699], [4.001, 8.775, 9.546], [0.401, 2.246, 10.528], [5.153, 6.782, 7.75], [8.458, 3.424, 7.89], [2.767, 2.25, 13.198], [2.932, 2.97, 8.804], [3.321, 0.129, 11.477], [5.375, 6.476, 6.153], [10.166, 9.029, 12.312], [8.534, 5.994, 7.649], [3.724, 5.971, 10.323], [9.028, 3.075, 6.392], [1.576, 7.796, 14.655], [9.407, 5.232, 10.026], [8.937, 9.77, 5.904], [7.26, 7.253, 14.869], [9.098, 7.178, 5.278], [3.725, 9.862, 5.298], [1.899, 6.135, 6.797], [9.739, 1.696, 9.493], [8.52, 4.809, 8.76], [8.812, 9.652, 11.574], [2.922, 4.879, 6.558], [5.168, 9.394, 5.922], [10.449, 7.977, 7.269], [8.465, 0.895, 13.877], [0.84, 8.941, 5.035], [6.387, 7.822, 9.754], [10.287, 3.38, 11.507], [7.745, 8.518, 11.942], [10.32, 5.013, 11.422], [6.382, 10.398, 5.489], [2.355, 1.893, 7.751], [2.342, 6.703, 10.514], [4.484, 2.663, 9.49], [6.029, 2.965, 10.1], [8.192, 1.866, 5.695], [2.278, 0.887, 12.48], [2.261, 3.598, 5.766], [2.53, 8.038, 11.495], [8.988, 4.465, 5.54], [7.79, 5.904, 15.717], [6.358, 7.943, 11.4], [3.84, 2.415, 22.54], [1.358, 4.17, 19.095], [2.551, 4.168, 22.91], [2.564, 5.727, 18.727], [1.174, 4.167, 21.44], [0.052, 9.417, 21.143], [7.832, 5.91, 20.949], [7.826, 9.412, 20.948], [3.664, 0.594, 18.408], [3.836, 9.415, 22.54], [8.947, 9.773, 17.203], [5.305, 5.916, 21.142], [4.99, 7.665, 22.961], [9.455, 5.19, 18.446], [2.578, 9.415, 20.957], [2.771, 3.475, 14.806], [7.269, 4.918, 14.4], [0.005, 4.096, 17.158], [3.259, 8.43, 17.117], [7.796, 7.664, 22.901], [6.525, 0.62, 19.319], [2.617, 5.464, 14.626], [1.173, 7.668, 21.441], [0.876, 9.479, 17.448], [2.545, 0.665, 22.911], [2.463, 9.446, 18.694], [0.729, 3.781, 15.155], [3.842, 5.915, 22.538], [6.781, 5.282, 16.92], [6.425, 4.167, 21.435], [1.303, 0.662, 19.32], [10.237, 7.668, 22.965], [4.992, 4.166, 22.962], [2.548, 7.668, 22.913], [4.852, 3.87, 14.916], [6.129, 2.335, 17.384], [9.085, 9.415, 22.532], [2.582, 5.919, 20.956], [0.054, 2.418, 21.144], [5.301, 9.417, 21.145], [9.274, 7.912, 19.14], [9.087, 2.416, 22.533], [7.765, 9.383, 18.886], [10.294, 0.757, 17.847], [4.988, 0.666, 22.964], [2.664, 2.385, 18.645], [7.795, 0.668, 22.897], [10.235, 0.666, 22.961], [7.69, 8.969, 15.775], [6.421, 9.442, 17.222], [7.798, 4.169, 22.91], [9.763, 8.343, 15.321], [6.418, 0.667, 21.432], [7.828, 2.424, 20.949], [10.276, 7.702, 17.481], [0.057, 5.918, 21.148], [10.239, 4.165, 22.963], [1.658, 7.579, 19.252], [1.171, 0.667, 21.439], [9.086, 5.914, 22.535], [8.998, 0.725, 19.279], [9.078, 2.571, 17.423], [6.421, 7.667, 21.431], [3.932, 4.035, 18.83], [7.731, 6.027, 18.795], [6.627, 7.689, 19.346], [1.164, 6.097, 17.112], [2.58, 2.413, 20.958], [5.082, 4.021, 17.019], [5.302, 2.417, 21.144], [7.617, 2.348, 18.817], [6.828, 4.192, 19.299], [5.412, 0.519, 17.672], [1.634, 7.239, 9.14], [1.921, 10.33, 13.671], [7.335, 10.455, 14.542], [3.161, 7.113, 15.71], [5.901, 6.314, 13.88], [1.052, 2.289, 17.404], [0.639, 5.837, 14.508], [5.442, 5.347, 10.674], [0.396, 9.241, 14.038], [9.137, 4.044, 14.108], [8.081, 2.438, 13.99], [8.285, 7.131, 17.007], [9.916, 0.394, 14.506], [6.322, 3.37, 13.621], [5.132, 8.882, 11.871], [9.357, 5.293, 15.692], [3.34, 2.863, 16.661], [3.843, 5.828, 17.08]]}, "structure_after_r2SCAN": {"cell_angstrom": [10.5, 10.5, 28.0], "elements": "O O O O O O O O Si O Si O O O Si O Si O O Si O Si O O Si Si Si O O O Si O O O Si O Si O O O Si O O O O O O O O Si Si Si Si O Si O O O O Si O O Si O Si O Si O O O Si Si Hf O O Hf Hf O O O O Hf O O O O O Hf O Hf O O O O Hf O O Hf O Hf O Hf O O O O O O Hf O O O O Hf Hf Hf O Hf O O Hf O O O Hf O Hf O O O Hf Hf O O Hf O Hf O O O Hf O Hf O Mg O O O Ta Mg O Mg Mg Ta Mg O O O Mg O O O O", "tags": "0010101011011011001010000001111001010101011010001010001011110011101010112121222212122121111211212112121222112222121121221121221221221121111212111111111111111111111", "positions_angstrom": [[5.346, 7.885, 5.354], [6.791, 5.822, 5.755], [8.677, 9.964, 9.927], [0.037, 2.566, 6.57], [8.522, 0.617, 12.148], [3.437, 4.273, 7.989], [9.567, 5.502, 12.712], [1.665, 0.792, 5.602], [3.686, 9.055, 11.116], [7.036, 1.706, 9.961], [1.586, 2.216, 6.364], [6.869, 4.378, 9.423], [0.86, 1.014, 11.324], [2.336, 8.826, 7.101], [8.263, 0.896, 9.25], [1.665, 3.053, 9.816], [7.77, 0.373, 6.203], [4.191, 5.452, 5.731], [6.014, 6.466, 11.857], [1.474, 7.513, 7.577], [5.672, 3.519, 11.49], [8.383, 5.905, 6.024], [7.542, 0.557, 7.798], [5.347, 9.317, 7.551], [9.937, 8.491, 5.814], [5.214, 8.133, 8.665], [2.143, 9.734, 5.739], [1.186, 5.714, 11.218], [4.176, 7.486, 14.287], [3.974, 8.721, 9.538], [0.357, 2.265, 10.451], [5.153, 6.782, 7.75], [8.458, 3.424, 7.89], [2.589, 2.282, 12.934], [2.932, 2.97, 8.804], [3.214, 0.048, 11.511], [5.375, 6.476, 6.153], [10.116, 9.134, 12.322], [8.534, 5.994, 7.649], [3.633, 5.864, 10.297], [9.028, 3.075, 6.392], [1.214, 7.865, 14.473], [9.455, 5.246, 9.947], [8.937, 9.77, 5.904], [6.688, 7.118, 14.438], [9.098, 7.178, 5.278], [3.725, 9.862, 5.298], [1.899, 6.135, 6.797], [9.694, 1.74, 9.422], [8.52, 4.809, 8.76], [8.797, 9.659, 11.519], [2.922, 4.879, 6.558], [5.168, 9.394, 5.922], [10.449, 7.977, 7.269], [8.096, 0.875, 13.704], [0.84, 8.941, 5.035], [6.416, 7.87, 9.707], [10.252, 3.376, 11.476], [7.734, 8.512, 11.893], [10.26, 5.021, 11.364], [6.382, 10.398, 5.489], [2.355, 1.893, 7.751], [2.297, 6.663, 10.515], [4.484, 2.604, 9.394], [6.003, 2.937, 10.031], [8.192, 1.866, 5.695], [2.104, 0.854, 12.381], [2.261, 3.598, 5.766], [2.551, 7.963, 11.511], [8.988, 4.465, 5.54], [7.245, 5.78, 15.263], [6.341, 7.936, 11.358], [2.993, 2.403, 21.949], [0.531, 4.144, 18.573], [1.704, 4.156, 22.319], [1.797, 5.684, 18.256], [0.328, 4.155, 20.849], [-0.795, 9.405, 20.553], [6.985, 5.898, 20.359], [6.98, 9.4, 20.358], [3.013, 0.623, 17.93], [2.99, 9.403, 21.95], [8.388, 9.49, 16.801], [4.458, 5.904, 20.551], [4.144, 7.653, 22.37], [8.325, 4.388, 18.112], [1.731, 9.403, 20.367], [2.287, 3.567, 14.448], [6.819, 4.809, 13.965], [-0.716, 3.947, 16.747], [2.816, 8.479, 16.741], [6.949, 7.652, 22.311], [5.842, 0.658, 18.74], [2.086, 5.573, 14.364], [0.327, 7.656, 20.851], [0.37, 9.51, 16.634], [1.699, 0.653, 22.321], [1.804, 9.5, 18.148], [0.251, 3.761, 14.749], [2.995, 5.903, 21.947], [6.13, 5.3, 16.432], [5.579, 4.155, 20.844], [0.518, 0.579, 18.708], [9.39, 7.656, 22.374], [4.146, 4.154, 22.372], [1.701, 7.656, 22.322], [4.339, 4.116, 14.584], [5.558, 2.338, 16.79], [8.238, 9.403, 21.942], [1.735, 5.907, 20.366], [-0.792, 2.406, 20.553], [4.454, 9.405, 20.554], [8.518, 7.691, 18.697], [8.24, 2.404, 21.943], [7.025, 9.367, 18.333], [9.579, 0.703, 17.095], [4.141, 0.654, 22.374], [1.936, 2.353, 18.152], [6.948, 0.656, 22.307], [9.388, 0.654, 22.371], [7.186, 8.817, 15.24], [5.86, 9.466, 16.612], [6.951, 4.157, 22.32], [9.264, 8.155, 14.886], [5.571, 0.655, 20.842], [6.982, 2.412, 20.359], [9.683, 7.711, 17.11], [-0.789, 5.906, 20.558], [9.393, 4.153, 22.373], [0.837, 7.649, 18.629], [0.325, 0.655, 20.849], [8.24, 5.902, 21.945], [8.294, 0.736, 18.591], [8.4, 2.37, 16.61], [5.574, 7.655, 20.841], [3.083, 4.032, 18.456], [7.045, 5.98, 18.274], [5.852, 7.65, 18.745], [0.329, 5.973, 16.702], [1.733, 2.401, 20.367], [4.484, 4.069, 16.794], [4.456, 2.405, 20.554], [7.061, 2.443, 18.196], [5.792, 4.196, 18.692], [4.768, 0.538, 17.089], [1.607, 7.229, 9.142], [1.615, 10.486, 13.675], [6.894, 10.354, 14.054], [2.807, 7.128, 15.343], [5.263, 6.016, 13.58], [0.406, 2.236, 16.869], [0.077, 5.876, 14.409], [5.403, 5.338, 10.482], [0.126, 9.358, 14.143], [8.702, 3.982, 13.671], [7.631, 2.379, 13.765], [7.8, 6.927, 16.552], [9.413, 0.423, 14.664], [5.83, 3.227, 13.484], [5.151, 8.94, 11.808], [8.765, 5.101, 15.315], [2.79, 2.89, 16.255], [3.244, 5.875, 16.792]]}, "run_times": ["melt and quench of 2 cells with the learned potential PET-MAD, 64 runs (163 atoms): 2,509 to 5,820 s each on 4 vCPUs (AMD EPYC, Intel Xeon).", "r²SCAN relaxation, 128 runs (163 atoms): 96 to 949 s each on 16 vCPUs (AMD EPYC, Intel Xeon).", "HSE06 single point, 4 runs (163 atoms): 372 to 1,101 s each on 16 vCPUs (AMD EPYC, Intel Xeon)."]}